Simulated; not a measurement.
{"formula": "MgSiO3", "space_group": "R-3", "property": "point defect", "of": {"defect": "P on Si's site"}, "method": {"name": "r²SCAN supercell at one k-point, searched from several starting structures in PBEsol, corrected for its size, and set against HSE06's band edges", "program": "VASP 6.6.1, with our DFT code for the band edges and the permittivity, and pydefect 0.10.1 for the correction"}, "notes": ["Charges from +1 to −1 were calculated, in a supercell of 80 atoms whose images lie 9.5 Å apart. There, at one mean-value k-point, away from Γ, VASP relaxed eleven defect structures with PBEsol, and then, with r²SCAN, the best at each charge that the defect held. A relaxation stops, often at its first step in the second functional, once it is predicted to gain under 4 meV more in the first or 8 meV in the second, and that gain is counted. One that runs out of steps may have up to 50 meV left. The size correction (after Kumagai and Oba) uses a static permittivity of 9.2 to 9.3 by axis.", "The remaining notes are on the crystal's structure and ground state.", "The gap in r²SCAN is typically 20 to 30% too narrow, by our tests."], "caution": "Some of these results are doubtful; see the notes after them.", "structure": {"cell": {"a": 4.731, "c": 13.562}, "sites": [["Mg", "6c", 0, 0, 0.1404], ["Si", "6c", 0, 0, 0.3422], ["O", "18f", 0.0113, 0.3807, 0.9264]], "relaxed_in": "r²SCAN", "starting_structure": "a calculated one from the Materials Project"}, "values": {"host_band_gap_eV": 8.13, "stable_charges": [1, -1], "transition_levels": [{"charges": "+1/-1", "above_valence_band_eV": 5.99, "below_conduction_band_eV": 2.14}], "formation_energy_with_fermi_level_at_valence_band_top_eV": {"+1": -2.34, "0": 3.92, "-1": 9.65}, "formation_energy_with_fermi_level_in_mid_gap_eV": 1.73, "growth_for_these_energies": {"favours_the_defect": "most", "chemical_potentials_from_elements_at_0_K_eV": {"P": 0.0, "Si": -1.71}, "in_equilibrium_with": ["the phases into which the crystal would decompose, in its place", "elemental P", "solid SiO₂ from the Materials Project", "solid Mg₂SiO₄ from the Materials Project", "solid Mg₃(PO₄)₂ from the Materials Project"]}, "capture_of_a_carrier": {"charge_before": -1, "captures": "hole", "zero_phonon_line_eV": 5.72, "relaxation_energy_eV": 1.8, "mean_phonon_energy_meV": 79, "huang_rhys_factor": 22.8, "classical_barrier_to_nonradiative_capture_eV": 2.13, "emission_peak_if_radiative_eV": 3.92, "emission_width_at_300_K_eV": 0.93}}, "ground_state": {"method": "r²SCAN", "program": "our DFT code", "energy_above_hull_meV_per_atom": 109, "magnetic_order": "none"}, "notes_on_the_results": {"notes": ["Aligned by the mean electrostatic potential, HSE06's valence-band top lies 0.89 eV below r²SCAN's, and its conduction-band bottom 0.16 eV above r²SCAN's, whose gap is 7.09 eV with the supercell's settings. Unless it is said below, a deep level stays put while those edges move, so its depth changes by that edge's shift.", "The level (+1/−1) takes more than one electron at once (negative U), and there the charge 0 lies 0.27 eV higher.", "At a charge of +1, it has 6 O at 1.70 to 1.76 Å, where Si had 6 O at 1.76 to 1.83 Å. At a charge of −1, it has 3 O at 1.69 Å, where Si had 6 O at 1.76 to 1.83 Å (of which 3 O are now 2.40 Å away), and lies 0.3 Å off the site.", "These energies put the crystal 102 meV per atom above its competing phases of other formulas, so it is taken as level with them, which narrows the chemical potentials' range or fixes them.", "At a charge of −1 the defect can capture a hole from the valence-band top, which frees 5.72 eV. The atoms then move, by 1.8 amu^½ Å in mass-weighted distance, and give 1.80 eV to phonons, so the emission peaks at 3.92 eV. Of that relaxation, 0.51 eV is the correction for the cell's size, mostly for the ions' polarisation beyond it. The motion and its forces are only those within the cell. By the forces that set off that motion, the phonons' mean energy is 79 meV, and so the Huang–Rhys factor is 23. That makes the band 0.89 eV wide at half its height in the cold, and 0.93 eV at 300 K. The two states' parabolas cross 2.1 eV up, which is the classical barrier to capture without light. Any error in HSE06's gap passes into these energies. This capture is at the level (0/−1), 5.72 eV above the valence-band top and 2.41 eV below the conduction-band bottom. That isn't among the levels above, since the state at a charge of 0 misses being stable by 0.27 eV where it comes nearest. In that state, with one unpaired electron and 47% of the atoms' spin on one P, it has 3 O at 1.64 Å, where Si had 6 O at 1.76 to 1.83 Å (of which 3 O are now 2.18 Å away). Stiff modes rule the phonons' mean energy, so the Huang–Rhys factor is a lower bound. The hole is taken from its band's edge, though by this method it first traps itself in this crystal, by 0.93 eV, which would lower the zero-phonon line by as much. In our tests in GaN, this method's emission peaks were 0.15 to 0.9 eV too low.", "O₂ is taken as no richer than at 1000 K and 1 bar, and all else is at 0 K. With the Fermi level less than 2.34 eV above the valence-band top its energy is below zero, so it would form until it had pushed the Fermi level back. No growth is in equilibrium with so unstable a crystal. Its own atoms' chemical potentials are on average 0.10 eV higher than those that are used, and one element's may be many times that, which would shift the formation energies, but not the levels.", "Only the nearest neighbours are listed, so longer bonds may be left out. HSE06 often makes so wide a gap too narrow, by a few tenths of an eV or, in the widest, by over 2 eV, so levels may lie further from one edge or both than is given, and one just inside the true gap may be missed. The edges' error also passes into the formation energies of charged states, and of those with a shallow or localised carrier.", "The remaining notes are on the crystal's structure and ground state.", "The crystal lies 109 meV per atom above another structure of this formula, a measured one (COD 1548551) in space group P2_1/c."], "on_the_method": {"known_error": "Twenty donors' levels were 0.15 eV from measured ones on average, but the seven deeper than 0.1 eV were 0.4 off and the worst 1.4; formation energies were 0.5 eV off for Schottky and Frenkel pairs, nearly all in halides, and a like calculation of neutral oxygen vacancies was 0.8 eV off."}}, "run_times": {"this_property": ["Our DFT code, r²SCAN single point (10 atoms, 100 k-points): 5 s on 4 vCPUs (AMD EPYC).", "Our DFT code, HSE06 single point with band energies (10 atoms, 4×4×4 k-mesh, bands at 1 k-point): 11 s on 16 vCPUs (AMD EPYC).", "Our DFT code, r²SCAN single point with band energies (10 atoms, 6×6×6 k-mesh, bands at 4 k-points): 7 s on 4 vCPUs (AMD EPYC).", "Our DFT code, r²SCAN DFPT Γ-point phonons, permittivity and Born charges with their ground state (10 atoms, 100 k-points, further k-points of its own for the field's response): 11 s on 16 vCPUs (AMD EPYC).", "pydefect, finite-size charge corrections, 11 runs: 2 to 3 s each on 4 vCPUs (AMD EPYC), summing to 25 s.", "Its runs, timed or not, include those on the perfect crystal, and any on an element, but not those behind its hull of competing phases."]}}